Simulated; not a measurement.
{"formula": "TiTaWRh", "space_group": "F-43m", "property": "relaxed structure and formation energy", "method": {"name": "r²SCAN", "program": "our DFT code", "known_error": "On alloys and other crystals with few anions or none in our tests, it missed measured formation enthalpies by 0.05 eV per atom and volumes by 1.5% on average. Its competing phases and elements may have used any of our builds. Put on one zero, their energies agreed within 0.13 meV per atom in nine of ten, but about one magnetic run in fifty ended in another state."}, "notes": ["A learned potential took the relaxation's first steps, and DFT finished it. No distortion of lower symmetry was looked for, except any that an order of spins or orbitals brings, so the crystal may be unstable against one.", "The values with spin–orbit coupling rest on a further run, with no atom moved. All the others leave it out. In our tests on six compounds, our DFT code and VASP differed by 0.01 eV per atom on average in the coupling's effect on the formation energy.", "The hull is built from a list of measured and predicted phases of these elements, in the same method. Most of those were relaxed by a learned potential and then loosely by DFT, which in a few left the potential's cell as it was.", "In our tests the cohesive energies of 22 transition metals missed by 0.4 eV per atom on average, and a compound carries its elements' errors in proportion.", "The states at the Fermi level are averaged over about 0.1 eV.", "The formation energy is relative to ω-Ti (lower in r²SCAN than its usual form), bcc Ta, bcc W and fcc Rh.", "Our list of phases has no other structure of this formula, so none was compared."], "structure": {"cell": {"a": 6.315}, "sites": [["Ti", "4a", 0, 0, 0], ["Ta", "4b", 0.5, 0.5, 0.5], ["W", "4c", 0.25, 0.25, 0.25], ["Rh", "4d", 0.75, 0.75, 0.75]], "relaxed_in": "r²SCAN", "before_relaxation": {"source": "a calculated one from the Alexandria database", "space_group": "F-43m", "cell": {"a": 6.352}, "sites": [["Ti", "4a", 0, 0, 0], ["Ta", "4b", 0.5, 0.5, 0.5], ["W", "4c", 0.25, 0.25, 0.25], ["Rh", "4d", 0.75, 0.75, 0.75]]}}, "values": {"formation_energy_eV_per_atom": -0.39, "energy_above_hull_meV_per_atom": 72, "cohesive_energy_eV_per_atom": 6.9, "band_gap_eV": 0.0, "states_at_fermi_level_per_eV_per_atom": 0.31, "unenhanced_sommerfeld_coefficient_mJ_per_K2_per_mol_of_atoms": 0.72, "density_g_per_cm3": 13.6, "volume_Å3_per_atom": 15.74, "magnetic_order": "none", "formation_energy_with_spin_orbit_eV_per_atom": -0.379, "band_gap_with_spin_orbit_eV": 0.0, "states_at_fermi_level_with_spin_orbit_per_eV_per_atom": 0.29, "dimensions_of_bonding": 3, "is_polar": false, "nearest_neighbours_Å": {"Ta–W": 2.73, "Ti–Rh": 2.73, "Ti–W": 2.73}, "neighbours": {"Ti": "4 Rh at 2.73 Å, 4 W at 2.73 Å and 6 Ta at 3.16 Å", "Ta": "4 W at 2.73 Å, 4 Rh at 2.73 Å and 6 Ti at 3.16 Å", "W": "4 Ti at 2.73 Å, 4 Ta at 2.73 Å and 6 Rh at 3.16 Å", "Rh": "4 Ti at 2.73 Å, 4 Ta at 2.73 Å and 6 W at 3.16 Å"}, "lowest_mixture_of_other_formulas": [{"formula": "Ta2W3", "space_group": "I4/mmm", "share_of_atoms": 0.417, "formation_energy_eV_per_atom": -0.117, "structure_is_from": "our own calculations"}, {"formula": "TiRh", "space_group": "Cmcm", "share_of_atoms": 0.389, "formation_energy_eV_per_atom": -0.814, "structure_is_by_analogy": true}, {"formula": "Ta3Rh", "space_group": "Pm-3n", "share_of_atoms": 0.111, "formation_energy_eV_per_atom": -0.364, "structure_is_by_analogy": true}, {"formula": "Ti2Rh", "space_group": "I4/mmm", "share_of_atoms": 0.083, "formation_energy_eV_per_atom": -0.667, "structure_is_from": "the Materials Project"}], "energy_above_that_mixture_meV_per_atom": 72}, "notes_on_the_results": {"notes": ["No lower state came from starting with parallel or opposed spins."]}, "run_times": {"relaxation_and_ground_state": ["The learned potential PET-MAD, first guess at the structure, which DFT may not use (4 atoms): 9 s on 4 vCPUs (AMD EPYC).", "Our DFT code, r²SCAN single point, 7 runs: from 3 s (4 atoms, 8×8×8 k-mesh, spin-polarised, light settings) to 21 s (8 atoms, 256 k-points, spin-polarised, light settings) on 4 vCPUs, summing to 68 s.", "Our DFT code, r²SCAN relaxation, 2 runs (4 atoms, 4 steps): 6 s (15×15×15 k-mesh) and 11 s (9×9×9 k-mesh) on 4 vCPUs.", "Our DFT code, r²SCAN single point with band energies (4 atoms, 9×9×9 k-mesh, bands at 132 k-points): 14 s on 4 vCPUs (Intel Xeon).", "Our DFT code, r²SCAN single point with density of states (4 atoms, 13×13×13 k-mesh): 7 s on 4 vCPUs (AMD EPYC).", "Our DFT code, r²SCAN+SOC single point with density of states (4 atoms, 13×13×13 k-mesh): 13 s on 16 vCPUs (Intel Xeon).", "Together these used 11 vCPU-minutes."]}}